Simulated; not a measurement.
{"formula": "RbBaBiO4", "space_group": "I4mm", "property": "electric field gradients and quadrupole couplings", "method": {"name": "r²SCAN", "program": "dft", "known_error": "In our tests on 74 crystals, 83 quadrupole couplings of various elements lay typically 10% from the measured ones, and within 25% four times in five, though small ones can be far off."}, "notes": ["The gradients are for atoms at rest. Vzz is the tensor's principal value of largest size. A coupling is the size of eQVzz/h, for the isotope's tabulated quadrupole moment Q (Stone, IAEA, INDC(NDS)-0833, 2021, and for Bi arXiv:2503.19488). A site's number counts its element's sites in the structure's order. The gradients are calculated with harder PAW data than usual, which can change the gradients at elements other than Bi by about a tenth.", "Spin–orbit coupling is left out, which can move the gradients at and beside Bi. In our tests it moved some heavy elements' by next to nothing, and Bi's in Bi₂Se₃ by over half.", "The remaining notes are on the crystal's structure and ground state.", "The gap in r²SCAN is typically 20 to 30% too narrow, by our tests."], "values": {"sites": {"Rb": {"Vzz_1e21_V_per_m2": -0.12, "asymmetry": 0.0, "isotope": "87Rb", "quadrupole_coupling_size_MHz": 0.387, "highest_NQR_line_MHz": 0.193}, "Ba": {"Vzz_1e21_V_per_m2": -4.78, "asymmetry": 0.0, "isotope": "137Ba", "quadrupole_coupling_size_MHz": 27.3, "highest_NQR_line_MHz": 13.6}, "Bi": {"Vzz_1e21_V_per_m2": -45.9, "asymmetry": 0.0, "Vzz_axis": "along c (towards a neighbouring O)", "isotope": "209Bi", "quadrupole_coupling_size_MHz": 468, "highest_NQR_line_MHz": 78.0}, "O1": {"Vzz_1e21_V_per_m2": 15.6, "asymmetry": 0.0, "isotope": "17O", "quadrupole_coupling_size_MHz": 9.63, "highest_NQR_line_MHz": 2.89}, "O2": {"Vzz_1e21_V_per_m2": 13.3, "asymmetry": 0.0, "isotope": "17O", "quadrupole_coupling_size_MHz": 8.21, "highest_NQR_line_MHz": 2.46}, "O3": {"Vzz_1e21_V_per_m2": 12.6, "asymmetry": 0.06, "isotope": "17O", "quadrupole_coupling_size_MHz": 7.81, "highest_NQR_line_MHz": 2.34}}}, "structure": {"cell": {"a": 4.28, "c": 13.487}, "sites": [["Rb", "2a", 0, 0, 0], ["Ba", "2a", 0, 0, 0.2983], ["Bi", "2a", 0, 0, 0.6454], ["O", "2a", 0, 0, 0.4949], ["O", "2a", 0, 0, 0.7986], ["O", "4b", 0, 0.5, 0.1604]], "relaxed_in": "r²SCAN", "starting_structure": "a guess, made by putting other elements into another crystal's structure, and relaxing or resizing it with learned potentials"}, "ground_state": {"method": "r²SCAN", "program": "dft", "energy_above_hull_meV_per_atom": 0, "magnetic_order": "none"}, "notes_on_the_results": {"notes": ["By Löwdin's projections, Bi's p orbital along the axis of Vzz holds 0.58 electrons, and the two across it 0.58 each on average. These counts move charge from anions to cations, so they compare only between sites with like neighbours, and to about 0.03 electron. In our tests an imbalance of under 0.2 electron followed the gradient poorly."]}, "run_times": {"this_property": ["r²SCAN single point with electric field gradients (7 atoms, 288 k-points, 800 eV cutoff): 35 s on 4 vCPUs (Intel Xeon).", "r²SCAN single point (7 atoms, 288 k-points): 18 s on 4 vCPUs (Intel Xeon).", "Together these used 3.5 vCPU-minutes."]}}